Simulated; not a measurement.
{"formula": "La3S4", "space_group": "I-43d", "property": "band gap", "method": {"name": "HSE06, without phonons or spin–orbit coupling", "program": "dft", "known_error": "In our tests HSE06 closed several narrow gaps, of up to 0.3 eV, and an optical one of 0.75 eV. A zero can also be false where the real crystal has a lower symmetry."}, "notes": ["The calculation keeps the crystal's symmetry, so it could miss a gap that needs orbitals or charges to order, or atoms to pair."], "structure": {"cell": {"a": 8.758}, "sites": [["La", "12a", 0.375, 0, 0.25], ["S", "16c", 0.0745, 0.0745, 0.0745]], "relaxed_in": "r²SCAN", "starting_structure": "a measured one from the Crystallography Open Database"}, "values": {"band_gap_eV": 0.0}, "ground_state": {"method": "r²SCAN", "program": "dft", "energy_above_hull_meV_per_atom": 25, "band_gap_eV": 0.0, "magnetic_order": "none"}, "run_times": {"this_property": ["HSE06 single point with band energies (14 atoms, 4×4×4 k-mesh, bands at 2 k-points): 82 s on 16 vCPUs (AMD EPYC)."]}}